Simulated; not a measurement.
{"formula": "CeNBr", "space_group": "P4/nmm", "property": "Bader charges", "method": {"name": "r²SCAN+rVV10, with Bader's analysis of the density", "program": "our DFT code", "known_error": "In our tests on over 100 crystals, our DFT code's and VASP's mean charges of an element differed by 0.01 e in the median, and by about 0.3 e at most, in perchlorates, where our DFT code's match a calculation with all the electrons."}, "notes": ["A Bader charge is not an oxidation state: in a salt it's usually smaller, and in an alloy it also counts how the atoms share the space.", "Our own script averages the atoms' charges, and gives any maximum of the density on a bond between two like atoms of a non-metal or metalloid to those atoms.", "The remaining notes are on the crystal's structure and ground state.", "The gap in r²SCAN+rVV10 is typically 20 to 30% too narrow, by our tests."], "values": {"mean_charges_e": {"Ce": 2.07, "N": -1.39, "Br": -0.68}, "mean_basin_volumes_Å3": {"Ce": 17.7, "N": 12.2, "Br": 31.8}}, "structure": {"origin_choice": 2, "cell": {"a": 3.932, "c": 7.983}, "sites": [["Ce", "2c", 0.25, 0.25, 0.1432], ["N", "2a", 0.75, 0.25, 0], ["Br", "2c", 0.25, 0.25, 0.6509]], "relaxed_in": "r²SCAN+rVV10", "starting_structure": "a calculated one, made by putting other elements into a structure from the Materials Project or the Crystallography Open Database and relaxing it with the learned potential PET-OMat"}, "ground_state": {"method": "r²SCAN+rVV10", "program": "our DFT code", "energy_above_hull_meV_per_atom": 0, "magnetic_order": "none"}, "run_times": {"this_property": ["Our DFT code, r²SCAN+rVV10 single point with Bader charges (6 atoms, 294 k-points): 38 s on 4 vCPUs (Intel Xeon)."]}}